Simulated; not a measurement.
{"material": "monolayer h-BN on Y(10-10)", "family": "monolayer boron nitride on conductors", "design": {"channel": "h-BN", "contact": "Y", "face": "(10-10)"}, "system": "monolayer h-BN on Y(10-10)", "channel": "h-BN", "contact": "Y", "contact_structure": "hcp", "contact_face": "(10-10)", "method": "One unstrained sheet on a slab of the contact, relaxed in r²SCAN+rVV10 by our DFT code, with 0.1 eV of Gaussian smearing, from a structure that the learned potential PET-MAD had chosen and relaxed. The free sheet's HSE06 band edges, with spin–orbit shifts from r²SCAN in VASP, are placed by the electrostatic potential at the sheet's innermost atoms. The values are the cells' weighted mean.", "check_against_measurements": {"summary": "Against published spectra on nine clean conductors (graphite, and faces of Cu, Ni, Pt, Ir, Rh and Ru, such as those of Fernandez et al.), the hole barriers were all too low, by 0.49 eV on average. The change from one contact to another was 0.40 eV off (root mean square), against 0.93 for predicting no change, or 0.39 against 0.52 without Ni. Rh counts at the upper of its two bands, and Ru at an upper band that was read by eye from a figure of Brugger et al. (2008). With the value that they state, the change is 1.14 eV off, against 1.44. A tenth measured contact gave no result. The other properties, the metallic compounds and the layered conductors but graphite weren't compared. These figures are from single relaxations, with no second start close to the contact.", "properties": {"hole barrier": {"bar": "missed, with an error in a change of 1.14 eV if Ru counts at its source's own value, against a bar of 0.40 and 1.44 for predicting no change, though the least resolved change rests on the 0.40 eV that its upper band gives", "least_change_taken_as_resolved": "0.4 eV"}}}, "known_limit": "A grown sheet's large moiré, with its tightly and loosely bound regions, isn't represented. Free h-BN's calculated conduction edge lies at Γ and near the vacuum level, so it is probably a diffuse state outside the sheet, which a contact would move. It was shifted rigidly all the same. The barrier to the sheet's own band at K is about 0.5 eV higher.", "limits": "This is an ideal, clean and static contact to an undoped sheet, unlike a metal that is evaporated straight onto one. The free sheet's edges are moved rigidly, which leaves out the contact's screening of the gap and the mixing of their states. Barriers read from transistors can be far lower. Only pure Fe, Co and Ni have spin, and no charge density wave is looked for, though a contact's free top layer can relax into one. The sheet can shift one thin slab's work function by up to about 0.3 eV.", "caution": "Some of these results are doubtful; see the notes after them.", "definitions": "The electron barrier is the sheet's conduction edge less the Fermi level, and the hole barrier the Fermi level less its valence edge. The spacing is between the two facing planes of atoms. The work of separation parts the two without letting either relax.", "free_sheet": {"structure": "honeycomb", "lattice_A": [2.499, 2.499], "ionisation_energy_eV": 6.576, "electron_affinity_eV": 0.955}, "values": {"electron_barrier_eV": 1.314, "hole_barrier_eV": 4.307, "work_function_of_slab_underside_eV": 3.451, "vacuum_level_change_on_adding_sheet_eV": -0.913, "rigid_work_of_separation_J_per_m2": 0.802, "spacing_between_outer_planes_A": 2.65}, "cells": [{"contact_thickness": "6 planes", "contact_strains": [0.0185, -0.0208], "area_A2": 124.43, "weight": 0.5, "values": {"electron_barrier_eV": 1.314, "hole_barrier_eV": 4.306, "work_function_of_slab_underside_eV": 3.438, "vacuum_level_change_on_adding_sheet_eV": -0.901, "rigid_work_of_separation_J_per_m2": 0.802, "spacing_between_outer_planes_A": 2.656}, "largest_force_eV_per_A": 0.036, "structure_from_learned_potential": {"cell_A": [[-1.25, 6.494, 0.0], [-18.746, -2.165, 0.0], [0.0, 0.0, 25.13]], "symbols": ["B", "N", "B", "N", "B", "N", "B", "N", "B", "N", "B", "N", "B", "N", "B", "N", "B", "N", "B", "N", "B", "N", "B", "N", "B", "N", "B", "N", "B", "N", "B", "N", "B", "N", "B", "N", "B", "N", "B", "N", "B", "N", "B", "N", "B", "N", "Y", "Y", "Y", "Y", "Y", "Y", "Y", "Y", "Y", "Y", "Y", "Y", "Y", "Y", "Y", "Y", "Y", "Y", "Y", "Y", "Y", "Y", "Y", "Y", "Y", "Y", "Y", "Y", "Y", "Y", "Y", "Y", "Y", "Y", "Y", "Y"], "positions_A": [[-30.123, 2.872, 18.091], [-30.126, 4.315, 18.117], [-31.376, 5.037, 18.096], [-31.375, 6.479, 18.086], [-27.622, 2.869, 18.116], [-27.626, 4.314, 18.099], [-28.877, 5.039, 18.127], [-28.874, 6.48, 18.13], [-30.123, 7.197, 18.12], [-30.123, 8.642, 18.104], [-25.129, 2.871, 18.097], [-25.124, 4.313, 18.098], [-26.375, 5.032, 18.079], [-26.377, 6.477, 18.031], [-27.628, 7.205, 18.092], [-27.624, 8.644, 18.111], [-22.627, 2.87, 18.018], [-22.623, 4.313, 18.039], [-23.873, 5.032, 18.081], [-23.873, 6.476, 18.051], [-25.125, 7.197, 18.043], [-25.126, 8.641, 18.046], [-20.124, 2.864, 17.938], [-20.127, 4.311, 17.857], [-21.379, 5.037, 17.97], [-21.373, 6.476, 18.03], [-22.622, 7.194, 18.028], [-22.624, 8.638, 17.973], [-17.626, 2.869, 18.012], [-17.626, 4.313, 17.978], [-18.875, 5.033, 17.938], [-18.876, 6.476, 17.994], [-20.127, 7.201, 18.036], [-20.125, 8.643, 18.006], [-15.129, 2.875, 17.978], [-15.126, 4.315, 17.991], [-16.376, 5.032, 17.972], [-16.375, 6.477, 17.935], [-17.627, 7.2, 17.992], [-17.625, 8.644, 18.014], [-12.624, 2.872, 18.008], [-12.628, 4.315, 18.024], [-13.878, 5.04, 18.021], [-13.878, 6.481, 18.043], [-15.122, 7.197, 17.967], [-15.126, 8.644, 17.925], [-3.948, 3.979, 14.168], [-0.024, 0.009, 14.238], [-6.665, 1.438, 14.216], [-13.318, 2.885, 14.227], [-9.377, -1.076, 14.129], [-16.044, 0.361, 14.196], [-0.621, 3.254, 13.126], [-16.658, 3.61, 13.155], [-3.333, 0.724, 13.123], [-9.992, 2.164, 13.152], [-7.285, 4.684, 13.165], [-12.708, -0.36, 13.153], [-2.604, 5.231, 11.163], [-17.392, -0.902, 11.163], [-5.311, 2.706, 11.163], [-11.976, 4.149, 11.163], [-8.019, 0.18, 11.163], [-14.684, 1.623, 11.163], [-18.017, 2.345, 10.076], [-15.309, 4.87, 10.076], [-1.979, 1.984, 10.076], [-8.644, 3.427, 10.076], [-5.936, 5.953, 10.076], [-11.352, 0.902, 10.076], [-1.25, 6.494, 8.067], [-16.038, 0.361, 8.067], [-3.957, 3.968, 8.067], [-10.623, 5.411, 8.067], [-6.665, 1.443, 8.067], [-13.33, 2.886, 8.067], [-16.663, 3.608, 7.0], [-12.705, -0.361, 7.0], [-0.625, 3.247, 7.0], [-7.29, 4.69, 7.0], [-3.333, 0.722, 7.0], [-9.998, 2.165, 7.0]]}, "structure_after_dft": {"cell_A": [[-1.25, 6.494, 0.0], [-18.746, -2.165, 0.0], [0.0, 0.0, 25.13]], "symbols": ["B", "N", "B", "N", "B", "N", "B", "N", "B", "N", "B", "N", "B", "N", "B", "N", "B", "N", "B", "N", "B", "N", "B", "N", "B", "N", "B", "N", "B", "N", "B", "N", "B", "N", "B", "N", "B", "N", "B", "N", "B", "N", "B", "N", "B", "N", "Y", "Y", "Y", "Y", "Y", "Y", "Y", "Y", "Y", "Y", "Y", "Y", "Y", "Y", "Y", "Y", "Y", "Y", "Y", "Y", "Y", "Y", "Y", "Y", "Y", "Y", "Y", "Y", "Y", "Y", "Y", "Y", "Y", "Y", "Y", "Y"], "positions_A": [[-30.08, 2.893, 16.367], [-30.063, 4.289, 16.098], [-31.32, 5.007, 15.772], [-31.317, 6.485, 16.063], [-27.54, 2.884, 16.392], [-27.527, 4.33, 16.324], [-28.79, 5.053, 15.901], [-28.792, 6.515, 16.178], [-30.062, 7.215, 16.177], [-30.058, 8.665, 16.295], [-25.074, 2.871, 16.786], [-25.088, 4.304, 16.976], [-26.324, 5.016, 16.727], [-26.316, 6.469, 16.649], [-27.578, 7.215, 16.485], [-27.563, 8.65, 16.616], [-22.573, 2.866, 17.044], [-22.583, 4.302, 17.158], [-23.838, 5.019, 17.087], [-23.83, 6.466, 17.067], [-25.07, 7.183, 16.856], [-25.061, 8.634, 16.842], [-20.06, 2.842, 17.033], [-20.075, 4.296, 16.938], [-21.332, 5.026, 17.091], [-21.314, 6.463, 17.191], [-22.569, 7.176, 17.113], [-22.574, 8.626, 17.067], [-17.565, 2.846, 16.857], [-17.568, 4.292, 16.833], [-18.808, 5.017, 16.946], [-18.807, 6.459, 17.0], [-20.062, 7.183, 17.103], [-20.059, 8.626, 17.086], [-15.068, 2.858, 16.502], [-15.082, 4.302, 16.505], [-16.336, 5.018, 16.556], [-16.375, 6.452, 16.365], [-17.555, 7.17, 16.78], [-17.568, 8.613, 16.694], [-12.556, 2.848, 16.392], [-12.576, 4.299, 16.405], [-13.837, 5.037, 16.292], [-13.844, 6.422, 15.943], [-15.134, 7.182, 15.826], [-15.071, 8.636, 16.297], [-3.964, 4.011, 13.992], [0.026, -0.047, 13.935], [-6.775, 1.278, 14.047], [-13.366, 2.809, 13.924], [-9.324, -0.998, 13.878], [-16.059, 0.566, 14.028], [-0.657, 3.223, 12.79], [-16.685, 3.664, 12.728], [-3.328, 0.723, 12.831], [-10.02, 2.039, 13.033], [-7.231, 4.653, 12.755], [-12.79, -0.278, 13.248], [-2.604, 5.231, 10.88], [-17.392, -0.902, 10.88], [-5.311, 2.706, 10.88], [-11.976, 4.149, 10.88], [-8.019, 0.18, 10.88], [-14.684, 1.623, 10.88], [-18.017, 2.345, 9.744], [-15.309, 4.87, 9.744], [-1.979, 1.984, 9.744], [-8.644, 3.427, 9.744], [-5.936, 5.953, 9.744], [-11.352, 0.902, 9.744], [-1.25, 6.494, 7.811], [-16.038, 0.361, 7.811], [-3.957, 3.968, 7.811], [-10.623, 5.411, 7.811], [-6.665, 1.443, 7.811], [-13.33, 2.886, 7.811], [-16.663, 3.608, 6.695], [-12.705, -0.361, 6.695], [-0.625, 3.247, 6.695], [-7.29, 4.69, 6.695], [-3.333, 0.722, 6.695], [-9.998, 2.165, 6.695]]}}, {"contact_thickness": "8 planes", "contact_strains": [0.0185, -0.0208], "area_A2": 124.43, "weight": 0.5, "values": {"electron_barrier_eV": 1.314, "hole_barrier_eV": 4.307, "work_function_of_slab_underside_eV": 3.464, "vacuum_level_change_on_adding_sheet_eV": -0.924, "rigid_work_of_separation_J_per_m2": 0.801, "spacing_between_outer_planes_A": 2.643}, "largest_force_eV_per_A": 0.023, "structure_from_learned_potential": {"cell_A": [[-1.25, 6.494, 0.0], [-18.746, -2.165, 0.0], [0.0, 0.0, 28.284]], "symbols": ["B", "N", "B", "N", "B", "N", "B", "N", "B", "N", "B", "N", "B", "N", "B", "N", "B", "N", "B", "N", "B", "N", "B", "N", "B", "N", "B", "N", "B", "N", "B", "N", "B", "N", "B", "N", "B", "N", "B", "N", "B", "N", "B", "N", "B", "N", "Y", "Y", "Y", "Y", "Y", "Y", "Y", "Y", "Y", "Y", "Y", "Y", "Y", "Y", "Y", "Y", "Y", "Y", "Y", "Y", "Y", "Y", "Y", "Y", "Y", "Y", "Y", "Y", "Y", "Y", "Y", "Y", "Y", "Y", "Y", "Y", "Y", "Y", "Y", "Y", "Y", "Y", "Y", "Y", "Y", "Y", "Y", "Y"], "positions_A": [[-30.1, 2.899, 21.236], [-30.102, 4.343, 21.264], [-31.353, 5.064, 21.245], [-31.351, 6.506, 21.232], [-27.598, 2.896, 21.263], [-27.602, 4.342, 21.246], [-28.854, 5.067, 21.276], [-28.85, 6.508, 21.284], [-30.099, 7.225, 21.268], [-30.099, 8.67, 21.246], [-25.105, 2.899, 21.251], [-25.1, 4.341, 21.252], [-26.35, 5.06, 21.232], [-26.352, 6.506, 21.19], [-27.604, 7.233, 21.248], [-27.6, 8.672, 21.266], [-22.602, 2.898, 21.176], [-22.598, 4.341, 21.2], [-23.849, 5.06, 21.24], [-23.849, 6.504, 21.212], [-25.101, 7.225, 21.202], [-25.102, 8.669, 21.201], [-20.099, 2.892, 21.097], [-20.102, 4.338, 21.015], [-21.354, 5.064, 21.13], [-21.348, 6.503, 21.191], [-22.597, 7.221, 21.189], [-22.599, 8.666, 21.133], [-17.602, 2.896, 21.168], [-17.602, 4.34, 21.135], [-18.851, 5.06, 21.095], [-18.852, 6.504, 21.149], [-20.103, 7.228, 21.194], [-20.101, 8.67, 21.165], [-15.105, 2.902, 21.124], [-15.103, 4.342, 21.142], [-16.352, 5.059, 21.126], [-16.351, 6.504, 21.088], [-17.603, 7.227, 21.144], [-17.601, 8.671, 21.165], [-12.601, 2.899, 21.153], [-12.604, 4.342, 21.17], [-13.854, 5.067, 21.171], [-13.854, 6.508, 21.195], [-15.098, 7.224, 21.116], [-15.102, 8.671, 21.068], [-3.948, 3.976, 17.336], [-0.025, 0.014, 17.408], [-6.661, 1.434, 17.384], [-13.318, 2.888, 17.394], [-9.377, -1.077, 17.297], [-16.041, 0.362, 17.363], [-0.623, 3.255, 16.293], [-16.658, 3.61, 16.316], [-3.332, 0.723, 16.286], [-9.992, 2.165, 16.314], [-7.284, 4.681, 16.327], [-12.706, -0.358, 16.316], [-2.604, 5.231, 14.355], [-17.392, -0.902, 14.355], [-5.311, 2.706, 14.355], [-11.976, 4.149, 14.355], [-8.019, 0.18, 14.355], [-14.684, 1.623, 14.355], [-18.017, 2.345, 13.274], [-15.309, 4.87, 13.274], [-1.979, 1.984, 13.274], [-8.644, 3.427, 13.274], [-5.936, 5.953, 13.274], [-11.352, 0.902, 13.274], [-1.25, 6.494, 11.104], [-16.038, 0.361, 11.104], [-3.957, 3.968, 11.104], [-10.623, 5.411, 11.104], [-6.665, 1.443, 11.104], [-13.33, 2.886, 11.104], [-16.663, 3.608, 10.04], [-12.705, -0.361, 10.04], [-0.625, 3.247, 10.04], [-7.29, 4.69, 10.04], [-3.333, 0.722, 10.04], [-9.998, 2.165, 10.04], [-17.392, -0.902, 8.066], [-14.684, 1.623, 8.066], [-2.604, 5.231, 8.066], [-8.019, 0.18, 8.066], [-5.311, 2.706, 8.066], [-11.976, 4.149, 8.066], [-15.309, 4.87, 7.0], [-11.352, 0.902, 7.0], [-18.017, 2.345, 7.0], [-5.936, 5.953, 7.0], [-1.979, 1.984, 7.0], [-8.644, 3.427, 7.0]]}, "structure_after_dft": {"cell_A": [[-1.25, 6.494, 0.0], [-18.746, -2.165, 0.0], [0.0, 0.0, 28.284]], "symbols": ["B", "N", "B", "N", "B", "N", "B", "N", "B", "N", "B", "N", "B", "N", "B", "N", "B", "N", "B", "N", "B", "N", "B", "N", "B", "N", "B", "N", "B", "N", "B", "N", "B", "N", "B", "N", "B", "N", "B", "N", "B", "N", "B", "N", "B", "N", "Y", "Y", "Y", "Y", "Y", "Y", "Y", "Y", "Y", "Y", "Y", "Y", "Y", "Y", "Y", "Y", "Y", "Y", "Y", "Y", "Y", "Y", "Y", "Y", "Y", "Y", "Y", "Y", "Y", "Y", "Y", "Y", "Y", "Y", "Y", "Y", "Y", "Y", "Y", "Y", "Y", "Y", "Y", "Y", "Y", "Y", "Y", "Y"], "positions_A": [[-30.065, 2.876, 19.548], [-30.046, 4.272, 19.286], [-31.297, 4.988, 18.887], [-31.299, 6.469, 19.225], [-27.526, 2.866, 19.591], [-27.514, 4.312, 19.528], [-28.776, 5.033, 19.124], [-28.774, 6.497, 19.363], [-30.048, 7.197, 19.357], [-30.042, 8.647, 19.484], [-25.058, 2.854, 19.978], [-25.073, 4.287, 20.173], [-26.308, 4.999, 19.925], [-26.301, 6.451, 19.848], [-27.561, 7.198, 19.675], [-27.547, 8.633, 19.808], [-22.556, 2.849, 20.249], [-22.567, 4.285, 20.362], [-23.822, 5.002, 20.286], [-23.813, 6.449, 20.264], [-25.054, 7.165, 20.053], [-25.045, 8.616, 20.039], [-20.042, 2.825, 20.237], [-20.057, 4.279, 20.145], [-21.315, 5.008, 20.296], [-21.297, 6.446, 20.393], [-22.552, 7.159, 20.314], [-22.557, 8.609, 20.271], [-17.549, 2.827, 20.043], [-17.55, 4.274, 20.022], [-18.788, 4.999, 20.144], [-18.789, 6.441, 20.192], [-20.044, 7.166, 20.302], [-20.041, 8.608, 20.286], [-15.053, 2.839, 19.67], [-15.067, 4.282, 19.659], [-16.32, 4.999, 19.731], [-16.357, 6.434, 19.55], [-17.536, 7.151, 19.969], [-17.553, 8.593, 19.872], [-12.537, 2.829, 19.556], [-12.561, 4.281, 19.56], [-13.822, 5.021, 19.448], [-13.829, 6.404, 19.1], [-15.116, 7.163, 19.012], [-15.055, 8.616, 19.47], [-3.956, 3.999, 17.214], [0.025, -0.031, 17.154], [-6.772, 1.284, 17.237], [-13.387, 2.837, 17.108], [-9.318, -0.985, 17.065], [-16.063, 0.586, 17.227], [-0.664, 3.24, 16.003], [-16.696, 3.664, 15.951], [-3.313, 0.72, 16.041], [-10.051, 2.049, 16.232], [-7.209, 4.663, 15.982], [-12.756, -0.268, 16.423], [-2.604, 5.231, 14.105], [-17.392, -0.902, 14.105], [-5.311, 2.706, 14.105], [-11.976, 4.149, 14.105], [-8.019, 0.18, 14.105], [-14.684, 1.623, 14.105], [-18.017, 2.345, 13.031], [-15.309, 4.87, 13.031], [-1.979, 1.984, 13.031], [-8.644, 3.427, 13.031], [-5.936, 5.953, 13.031], [-11.352, 0.902, 13.031], [-1.25, 6.494, 10.878], [-16.038, 0.361, 10.878], [-3.957, 3.968, 10.878], [-10.623, 5.411, 10.878], [-6.665, 1.443, 10.878], [-13.33, 2.886, 10.878], [-16.663, 3.608, 9.778], [-12.705, -0.361, 9.778], [-0.625, 3.247, 9.778], [-7.29, 4.69, 9.778], [-3.333, 0.722, 9.778], [-9.998, 2.165, 9.778], [-17.392, -0.902, 7.848], [-14.684, 1.623, 7.848], [-2.604, 5.231, 7.848], [-8.019, 0.18, 7.848], [-5.311, 2.706, 7.848], [-11.976, 4.149, 7.848], [-15.309, 4.87, 6.731], [-11.352, 0.902, 6.731], [-18.017, 2.345, 6.731], [-5.936, 5.953, 6.731], [-1.979, 1.984, 6.731], [-8.644, 3.427, 6.731]]}}], "notes_on_the_results": {"notes": ["in the first cell, the atoms of the sheet's lowest plane lie from 1.80 to 3.22 Å over the contact's top plane, and the barriers are means over places that differ by up to 0.86 eV", "in the first cell, a second start, pressed to 2.2 Å from the contact, found a lower, close minimum, which is the one given", "in the second cell, the atoms of the sheet's lowest plane lie from 1.72 to 3.23 Å over the contact's top plane, and the barriers are means over places that differ by up to 0.86 eV", "in the second cell, a second start, pressed to 2.2 Å from the contact, found a lower, close minimum, which is the one given", "some of the sheet's atoms lie about a bond's length from the contact's, so mixed states may lie in its gap"]}, "run_times": ["starting structure from the learned potential PET-MAD, 2 runs (82 to 94 atoms): 72 to 85 s each on 16 vCPUs (AMD EPYC).", "r²SCAN+rVV10 relaxation in our DFT code, 6 runs (82 to 94 atoms): 591 to 2,666 s each on 16 vCPUs (AMD EPYC, Intel Xeon).", "r²SCAN+rVV10 single point in our DFT code, 2 runs (82 to 94 atoms): 56 to 74 s each on 60 vCPUs (AMD EPYC).", "r²SCAN+rVV10 single points on the whole and its two parts in our DFT code, 2 runs (82 to 94 atoms): 145 to 218 s each on 16 vCPUs (AMD EPYC)."]}